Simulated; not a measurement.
{"formula": "FePdSe4", "space_group": "C2/m", "property": "magnetic ground state among collinear orders", "method": {"name": "r²SCAN+rVV10", "program": "dft", "known_error": "On metals of V to Ni other than oxides and halides in our tests, it told rightly whether a magnet has a net moment or is an antiferromagnet in 82 of 96, made strong magnets' net moments 14% too large on average, and gave moments to 13 of 22 that have no magnetic order. Its competing phases and elements may have used any of our builds. Put on one zero, their energies agreed within 0.13 meV per atom in nine of ten, but about one magnetic run in fifty ended in another state."}, "notes": ["The moments are spins alone, and a site's is that within a sphere whose radius is about 0.4 of its atom's shortest bond.", "A label such as Se1 counts that element's sites, in the structure's order.", "The polarisation is averaged over about 0.1 eV.", "Moments that are too large can reverse the polarisation's sign, as they do in iron.", "In our tests, without rVV10, r²SCAN made most magnetic metals' net moments too large, a few by over half. A weak moment can be several times too large, and even a large one may not be real.", "Without a U, r²SCAN+rVV10 can turn an insulating sulfide or selenide with moments into a metal, as r²SCAN did GaV₄S₈ in our tests, though most such metals had no gap in HSE06 either."], "caution": "Some of these results are doubtful; see the notes after them.", "structure": {"cell": {"a": 12.047, "b": 3.629, "c": 6.354, "beta": 121.72}, "sites": [["Fe", "2a", 0, 0, 0], ["Pd", "2d", 0, 0.5, 0.5], ["Se", "4i", 0.1289, 0, 0.8074], ["Se", "4i", 0.3719, 0, 0.7104]], "relaxed_in": "r²SCAN+rVV10", "starting_structure": "a calculated one from the Alexandria database"}, "values": {"magnetic_order": "ferromagnetic", "kind_of_order_is_decided_in_this_method": true, "net_moment_μB_per_formula_unit": 2.37, "magnetisation_T": 0.23, "site_moments_μB": {"Fe": 2.56, "Se1": -0.03, "Se2": -0.06}, "spin_polarisation_at_fermi_level_percent": 16, "list_of_orders": [{"order": "parallel spins", "energy_meV_per_magnetic_atom": 0}, {"order": "spins opposed in all of the Fe–Fe pairs at 3.62 Å, half at 6.28 Å, half at 6.32 Å and all at 6.35 Å", "energy_meV_per_magnetic_atom": 18.9}, {"order": "spins opposed in all of the Fe–Fe pairs at 3.62 Å, half at 6.28 Å, half at 6.32 Å and none at 6.35 Å", "energy_meV_per_magnetic_atom": 19.9}, {"order": "spins opposed in none of the Fe–Fe pairs at 3.62 Å, all at 6.28 Å, none at 6.32 Å and all at 6.35 Å", "energy_meV_per_magnetic_atom": 25}]}, "ground_state": {"method": "r²SCAN+rVV10", "program": "dft", "energy_above_hull_meV_per_atom": 55}, "notes_on_the_results": {"notes": ["By their coarse meshes of k-points, the list's energies can be several meV off.", "This is the lowest state found from nine collinear starts. The list's distances and energies, per Fe, are from rougher runs with fewer k-points, on the structure relaxed from parallel spins. With the two compared states relaxed and with the full k-points, the best other state lies 14.9 meV per Fe higher. The list leaves out further states, from +30 up."]}}